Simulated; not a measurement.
{"material": "amorphous La₇₁Zr₂₉ oxynitride with 31% N", "family": "amorphous high-κ oxides", "design": {"base": "La", "second": "Zr", "second_percent": 29, "third": null, "third_percent": 0, "fourth": null, "fourth_percent": 0, "nitrogen": 31}, "nominal_atomic_percent": {"La": 29.29, "N": 18.21, "O": 40.54, "Zr": 11.96}, "method": "One cell of this glass, which learned potentials quenched from the melt and DFT then relaxed. One cell's values scatter about the glass's. Springs kept the hot anions from pairing. So fast a quench leaves more disorder than a real glass has, and the composition may really crystallise or unmix. VASP then calculated the cells in r²SCAN+rVV10 at one k-point, without spin. A cell counts as relaxed if no force is over 0.15 eV/Å. A learned potential proposes how the ions follow a strain or a field, and directions in which it slides are pinned. That can leave one cell's modulus a fifth too high. The moduli are Voigt's averages, an upper bound. Neighbours are counted within 1.32 times the cation's usual distance to its three nearest anions, and their means are over the cations. The mean bond length averages each kind of bond's median. The formation energy is from the elements' crystals and molecules, whose runs had their own cutoff and k-meshes, with no correction. The electrons' responses are plain r²SCAN's. The spectrum is of independent electrons on a finer mesh, with the empty bands raised by HSE06's shift. Tauc's line is fitted where α is 30,000 to 200,000 per cm, and no gap is given where it ends well below the cells' lowest transitions. The index is at 633 nm, from ε∞ in a finite field, with that spectrum's dispersion.", "check_against_measurements": {"summary": "Against measurements on dense films and bulk glasses of oxides and oxynitrides, this method's mean error, and its root-mean-square error in a change, were: density 1% low and 5% (45 cases); Young's modulus 18% low and 21% (29 cases); index 1% high and 3% (34 cases); dielectric constant κ 3% low and 37% (76 cases); Tauc gap 13% low and 23% (31 cases, and 1 with no value). Over amorphous materials of all sorts, they were 1% high and 2% for 50 bond lengths, and 1% high and 13% for 53 coordination numbers. No formation energy or thermal conductivity was compared.", "properties": {"density": {"bar": "met", "least_change_taken_as_resolved": "12%"}, "Young's modulus": {"bar": "missed, with an error in a change of 21% (23% among films), against a bar of 11% and 64% for predicting no change", "least_change_taken_as_resolved": "26%"}, "refractive index": {"bar": "missed, with an error in a change of 4.1% among films, against a bar of 3.5% and 19% for predicting no change", "least_change_taken_as_resolved": "7%"}, "dielectric constant κ": {"bar": "missed, with an error in a change of 37% (45% among films), against a bar of 15% and 90% for predicting no change", "least_change_taken_as_resolved": "57%"}, "Tauc gap": {"bar": "missed, with an error in a change of 23%, against a bar of 9% and 39% for predicting no change", "least_change_taken_as_resolved": "26%"}, "mean bond length": {"bar": "missed, with an error in a change of 2.7% among films, against a bar of 2% and 22% for predicting no change", "least_change_taken_as_resolved": "4%"}, "mean coordination number": {"bar": "missed, with an error in a change of 13% (15% among films), against a bar of 10% and 69% for predicting no change", "least_change_taken_as_resolved": "17%"}}}, "known_limit": "In the comparison with measurements, five of nine films with much La or Zr had a calculated κ of 1.6 to 1.8 times the measured one, though two of LaLuO₃ had a third too little. So a rise in κ that comes from adding either may not be real.", "atoms_in_the_cell": {"La": 31, "N": 19, "O": 42, "Zr": 12}, "density_g_per_cm3": 5.876, "youngs_modulus_gpa": 68.593, "mean_coordination": 5.605, "mean_bond_length_angstrom": 2.373, "formation_energy_ev_per_atom": -2.939, "static_dielectric_constant": 27.451, "refractive_index": 2.316, "tauc_gap_ev": 3.263, "bulk_modulus_gpa": 82.292, "shear_modulus_gpa": 25.198, "electronic_dielectric_constant": 5.032, "hse06_gap_between_levels_at_gamma_ev": 3.033, "failures": [], "structure_from_the_learned_potential": {"cubic_cell_side_angstrom": 12.17, "positions_angstrom": {"La": [[0.133, 11.628, 4.813], [11.95, 1.081, 1.304], [0.65, 7.766, 5.095], [10.581, 4.007, 7.226], [3.342, 1.259, 2.949], [11.495, 9.807, 11.54], [8.164, 9.721, 10.166], [9.567, 6.323, 4.46], [2.528, 0.679, 11.095], [12.118, 6.669, 1.228], [2.721, 5.657, 10.797], [1.249, 1.96, 7.341], [8.448, 1.013, 7.941], [0.322, 3.939, 4.212], [8.604, 0.208, 0.411], [1.628, 10.198, 7.822], [8.553, 6.467, 8.643], [3.972, 9.662, 4.38], [5.54, 6.853, 5.969], [5.329, 10.923, 0.979], [9.269, 9.238, 2.195], [11.194, 3.933, 10.919], [6.733, 3.291, 5.114], [8.888, 3.591, 1.996], [6.449, 6.17, 2.592], [4.309, 0.42, 6.642], [4.995, 3.451, 0.781], [9.701, 9.673, 6.587], [7.186, 11.878, 4.39], [11.929, 7.402, 8.603], [4.632, 3.493, 8.415]], "N": [[1.689, 7.238, 7.175], [5.877, 7.875, 1.094], [6.89, 1.972, 10.247], [3.696, 5.592, 1.321], [11.795, 1.775, 5.525], [2.586, 4.374, 8.789], [3.618, 9.77, 2.067], [2.137, 3.284, 2.778], [7.644, 7.37, 10.73], [7.062, 4.976, 0.455], [1.45, 10.971, 0.046], [10.653, 2.273, 8.943], [5.22, 3.815, 3.179], [4.261, 1.087, 0.749], [1.15, 9.016, 9.934], [10.058, 3.786, 4.014], [6.579, 11.351, 8.514], [11.94, 9.678, 6.483], [3.948, 7.694, 11.286]], "O": [[8.827, 2.69, 6.361], [4.529, 7.296, 3.75], [0.657, 5.455, 11.596], [2.161, 5.576, 4.748], [3.963, 9.962, 7.004], [9.572, 8.753, 4.447], [0.908, 0.114, 9.036], [7.5, 11.098, 2.192], [7.011, 4.631, 8.582], [6.391, 1.323, 6.239], [9.148, 10.127, 0.007], [9.886, 2.229, 0.612], [0.424, 1.879, 11.292], [1.365, 12.087, 2.786], [10.184, 6.566, 6.657], [4.055, 10.95, 10.808], [1.802, 8.243, 0.775], [9.743, 8.57, 8.793], [5.114, 4.727, 10.721], [4.073, 1.134, 9.14], [1.65, 9.58, 4.087], [7.211, 5.769, 4.957], [10.832, 12.075, 11.841], [9.153, 12.007, 5.833], [4.732, 11.916, 4.257], [1.944, 12.064, 6.269], [4.453, 5.12, 6.646], [8.974, 4.885, 10.615], [11.663, 9.457, 1.813], [8.694, 6.902, 2.122], [10.35, 5.037, 0.802], [10.465, 7.654, 12.065], [3.395, 2.43, 6.55], [6.831, 11.371, 11.414], [11.772, 6.289, 3.558], [10.544, 0.509, 3.13], [7.875, 1.868, 3.624], [0.622, 4.224, 6.579], [10.978, 5.404, 9.042], [9.752, 11.599, 9.263], [6.371, 9.779, 5.548], [6.657, 7.976, 7.844]], "Zr": [[7.16, 3.999, 10.49], [3.818, 7.706, 1.411], [11.331, 0.657, 9.901], [5.85, 6.804, 11.523], [9.897, 1.772, 4.714], [5.713, 0.249, 10.051], [2.646, 9.387, 11.204], [5.883, 9.766, 7.451], [8.892, 6.339, 0.022], [2.329, 5.338, 6.923], [1.528, 10.124, 1.931], [3.382, 4.819, 3.246]]}}, "structure_relaxed_by_dft": {"cubic_cell_side_angstrom": 12.145, "positions_angstrom": {"La": [[0.074, 11.6, 4.83], [11.842, 1.009, 1.319], [0.589, 7.767, 5.132], [10.604, 3.987, 7.213], [3.236, 1.287, 3.058], [11.427, 9.757, 11.456], [8.074, 9.588, 10.129], [9.588, 6.326, 4.407], [2.493, 0.715, 11.07], [12.08, 6.667, 1.203], [2.683, 5.746, 10.725], [1.304, 1.946, 7.304], [8.444, 0.986, 7.905], [0.376, 3.989, 4.2], [8.511, 0.225, 0.145], [1.666, 10.13, 7.808], [8.514, 6.351, 8.635], [3.928, 9.668, 4.367], [5.577, 6.875, 5.917], [5.271, 11.071, 1.087], [9.216, 9.352, 2.216], [11.163, 3.891, 10.936], [6.672, 3.316, 5.185], [8.788, 3.537, 2.003], [6.487, 6.176, 2.581], [4.337, 0.405, 6.62], [4.86, 3.476, 0.823], [9.68, 9.612, 6.631], [7.232, 11.884, 4.374], [11.885, 7.344, 8.634], [4.629, 3.509, 8.423]], "N": [[1.704, 7.265, 7.205], [5.908, 7.847, 1.099], [6.913, 1.841, 10.442], [3.707, 5.635, 1.32], [11.789, 1.816, 5.527], [2.592, 4.421, 8.772], [3.591, 9.781, 2.059], [2.221, 3.356, 2.818], [7.599, 7.262, 10.661], [7.039, 4.99, 0.474], [1.403, 10.968, 0.037], [10.648, 2.23, 8.91], [5.283, 3.935, 3.228], [4.148, 1.126, 0.827], [1.145, 8.965, 9.924], [10.089, 3.776, 3.942], [6.567, 11.309, 8.463], [11.909, 9.686, 6.521], [3.967, 7.742, 11.284]], "O": [[8.829, 2.73, 6.357], [4.515, 7.281, 3.725], [0.688, 5.371, 11.61], [2.174, 5.655, 4.759], [3.979, 9.883, 6.976], [9.59, 8.749, 4.448], [0.927, 0.11, 8.987], [7.504, 11.205, 2.13], [6.995, 4.449, 8.601], [6.418, 1.283, 6.247], [9.085, 10.03, 12.113], [9.808, 2.187, 0.617], [0.378, 1.841, 11.264], [1.301, 12.056, 2.79], [10.299, 6.569, 6.577], [3.956, 10.983, 10.714], [1.78, 8.234, 0.778], [9.718, 8.477, 8.793], [5.089, 4.674, 10.715], [4.077, 1.166, 9.073], [1.597, 9.544, 4.059], [7.266, 5.763, 4.983], [10.765, 12.024, 11.8], [9.149, 11.955, 5.89], [4.785, 11.887, 4.175], [1.988, 12.027, 6.2], [4.484, 5.148, 6.63], [8.936, 4.804, 10.611], [11.597, 9.429, 1.762], [8.748, 6.993, 2.073], [10.297, 5.01, 0.823], [10.51, 7.535, 11.811], [3.464, 2.431, 6.45], [6.671, 11.187, 11.365], [11.782, 6.289, 3.53], [10.503, 0.45, 3.216], [7.853, 1.918, 3.684], [0.677, 4.238, 6.564], [10.912, 5.354, 9.05], [9.697, 11.542, 9.305], [6.356, 9.754, 5.464], [6.748, 7.971, 7.788]], "Zr": [[7.147, 3.901, 10.545], [3.858, 7.744, 1.392], [11.319, 0.622, 9.862], [5.829, 6.745, 11.519], [9.895, 1.831, 4.709], [5.661, 0.176, 10.005], [2.625, 9.409, 11.189], [5.911, 9.73, 7.381], [8.902, 6.33, 0.016], [2.355, 5.383, 6.908], [1.483, 10.098, 1.923], [3.442, 4.932, 3.276]]}}, "run_times": ["melt and quench on the learned potential PET-MAD-S 1.6 (with VASP's single points, to correct its pressure), 6 runs (97 to 104 atoms): 4,704 to 13,498 s each on 4 vCPUs (AMD EPYC, Intel Xeon).", "r²SCAN+rVV10 relaxation in VASP, 6 runs (97 to 104 atoms): 1,159 to 6,214 s each on 16 vCPUs (AMD EPYC, Intel Xeon).", "r²SCAN response to a field in VASP, 4 runs (97 to 104 atoms): 4,698 to 8,939 s each on 16 vCPUs (AMD EPYC).", "r²SCAN+rVV10 force constants in VASP, 4 runs (97 to 104 atoms): 1,367 to 3,617 s each on 16 vCPUs (AMD EPYC, Intel Xeon).", "r²SCAN+rVV10 elastic constants in VASP, 5 runs (97 to 104 atoms): 1,809 to 4,937 s each on 16 vCPUs (AMD EPYC, Intel Xeon).", "HSE06 levels in VASP, 4 runs (97 to 104 atoms): 457 to 1,653 s each on 16 vCPUs (AMD EPYC, Intel Xeon).", "r²SCAN optical spectrum in VASP, 4 runs (97 to 104 atoms): 1,153 to 3,644 s each on 16 vCPUs (AMD EPYC, Intel Xeon).", "r²SCAN+rVV10 elastic constants in VASP, with no result: 3,368 s on 16 vCPUs (AMD EPYC)."]}